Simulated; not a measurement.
{"formula": "Nb2PS10", "space_group": "P2_12_12", "property": "point defect", "of": {"defect": "N on S's site", "site": ["S", "4c", 0.0601, 0.6187, 0.3997]}, "method": {"name": "HSE06 supercell at one k-point, with the atoms held where r²SCAN+rVV10 left them after a search in PBEsol, and corrected for its size", "program": "VASP 6.6.1, with our DFT code for the band gap and the permittivities, and pydefect 0.10.1 for the correction", "known_error": "Only two deep acceptors' levels were checked, which were 0.06 and 0.13 eV deeper than measured."}, "notes": ["Only the nearest neighbours are listed, so longer bonds may be left out.", "The remaining notes are on the crystal's structure and ground state.", "The gap in r²SCAN+rVV10 is typically 20 to 30% too narrow, by our tests."], "caution": "Some of these results are doubtful; see the notes after them.", "structure": {"cell": {"a": 12.991, "b": 13.84, "c": 7.195}, "sites": [["Nb", "4c", 0.0827, 0.2457, 0.4394], ["Nb", "4c", 0.2093, 0.748, 0.4314], ["P", "4c", 0.0571, 0.6539, 0.1226], ["S", "4c", 0.0601, 0.6187, 0.3997], ["S", "4c", 0.0663, 0.8128, 0.6464], ["S", "4c", 0.0655, 0.8765, 0.3901], ["S", "4c", 0.0716, 0.5327, 0.9455], ["S", "4c", 0.0736, 0.2718, 0.0804], ["S", "4c", 0.1508, 0.357, 0.6815], ["S", "4c", 0.1704, 0.1074, 0.596], ["S", "4c", 0.1902, 0.7238, 0.0713], ["S", "4c", 0.2001, 0.3869, 0.4196], ["S", "4c", 0.2211, 0.1325, 0.3328]], "relaxed_in": "r²SCAN+rVV10", "starting_structure": "a measured one from the Crystallography Open Database"}, "values": {"host_band_gap_eV": 2.36, "transition_levels": [{"charges": "0/-1", "above_valence_band_eV": 0.93, "below_conduction_band_eV": 1.43}]}, "ground_state": {"method": "r²SCAN+rVV10", "program": "our DFT code", "energy_above_hull_meV_per_atom": 0, "magnetic_order": "none"}, "notes_on_the_results": {"notes": ["Charges from +1 to −1 were calculated, in a supercell of 104 atoms whose images lie 14.4 Å apart. There, at one mean-value k-point, away from Γ, VASP relaxed ten defect structures with PBEsol, and then, with r²SCAN+rVV10, the best at each charge that the defect held. A relaxation stops, often at its first step in the second functional, once it is predicted to gain under 4 meV more in the first or 8 meV in the second, and that gain is counted. One that runs out of steps may have up to 50 meV left. The size correction (after Kumagai and Oba) uses a static permittivity of 4.8 to 7.5 by axis. Of three sites it is on the one that is lowest at a charge of −1, by 0.53 and 0.87 eV in PBEsol. Its other charges were started only there, and on another site its levels may differ. Of the ten sites that S has, only three were calculated.", "VASP then ran HSE06 on three of the defect's structures and on the perfect cell, with the atoms held. Those are the states that were stable in r²SCAN or might become so, and the hybrid hasn't tested any other charge. The valence-band top is the perfect cell's highest level, moved by r²SCAN's step from its k-point to the true top, and the gap of 2.4 eV is HSE06's by our DFT code.", "As the Fermi level rises through the gap, the defect's charge goes from 0 to −1. (0/−1) lies 0.93 eV above the valence-band top and 1.43 eV below the conduction-band bottom. No positive state was found to be stable in the gap (though the crossing (+1/0) lies only 0.06 eV inside the valence band).", "Counting from the valence-band top, the study from r²SCAN+rVV10's energies, in the same gap, has (+1/0) at 0.24 eV; (0/−1) at 1.04 eV.", "At a charge of −1, it has 1 P at 1.58 Å, where S had 1 P at 2.05 Å, and lies 0.7 Å off the site. At a charge of 0, with one unpaired electron and 49% of the atoms' spin on one Nb, it has 1 P at 1.61 Å, where S had 1 P at 2.05 Å, and lies 0.8 Å off the site.", "At a charge of 0, HSE06 leaves a force of 1.2 eV/Å, net of any in the perfect cell, on an atom, so that state might gain up to some tenths of an eV by relaxing."]}, "run_times": {"this_property": ["Our DFT code, r²SCAN single point (52 atoms, 8 k-points): 29 s on 4 vCPUs (Intel Xeon 6975P-C).", "Our DFT code, r²SCAN single point (52 atoms, 32 k-points): 21 s on 16 vCPUs (AMD EPYC).", "Our DFT code, r²SCAN single point with band energies, 2 runs (52 atoms, 8 k-points): 4 s (bands at 36 k-points) and 5 s (bands at 52 k-points) on one H100 GPU.", "Our DFT code, r²SCAN single point with band energies, 4 runs (52 atoms): from 34 s (16 k-points, bands at 4 k-points) to 1.9 min (8 k-points, bands at 8 k-points) on 4 vCPUs, summing to 4.8 min.", "Our DFT code, HSE06 single point with band energies (52 atoms, 4 k-points, bands at 3 k-points): 6.0 min on 32 vCPUs (AMD EPYC).", "Our DFT code, r²SCAN DFPT Γ-point phonons, permittivity and Born charges with their ground state (52 atoms, 16 k-points, further k-points of its own for the field's response): 8.5 min on 16 vCPUs (AMD EPYC).", "pydefect, finite-size charge corrections, 12 runs: 2 to 3 s each on 4 vCPUs (AMD EPYC), summing to 34 s.", "Its runs, timed or not, include those on the perfect crystal, and the semilocal search for the defect's structures."]}}